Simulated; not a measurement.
{"formula": "Ca2PdSn3", "space_group": "Cm", "property": "optical response and colour of a metal", "method": {"name": "r²SCAN", "program": "dft", "known_error": "In our tests on 21 metals, its reflectance near 633 nm missed the measured one by 4 percentage points in the median, but by 19 to 28 in copper, TiN and AuAl₂, and in an earlier test by 38 in VN."}, "notes": ["The spectrum is that of independent particles, without local fields or spin–orbit coupling. The free electrons' damping isn't calculated, but taken as 0.1 eV. The transitions between bands are smeared by 0.1 eV, and their lifetimes, which would smooth peaks and dips, are left out.", "A reflectance is a flat surface's at normal incidence, and the colour is that of its mirror reflection in daylight. They and ε are means over polarisations. The film is free-standing and has that mean ε, and the sunlight is AM1.5G. The sphere is far smaller than the wavelength, and a value for a range is a mean over photon energy.", "The lowest plasmon is taken as the first energy at which ε₁ rises through zero with an ε₂ under 2, or under 5 if that zero is sharp. The strongest peak of energy loss can lie far higher. Over 8 eV ε₁ often grazes zero, so the plasmon can be many eV wide, and another zero could have counted. Its energy hasn't been tested against measurement."], "values": {"unscreened_plasma_energy_of_free_electrons_eV": 3.14, "least_unscreened_plasma_energy_over_polarisations_eV": 2.63, "polarisation_of_plasmon_and_onset": "in the direction in which the crystal conducts best", "lowest_plasmon_eV": 12.69, "interband_onset_eV": null, "reflectance_percent": {"450 nm": 55, "550 nm": 54, "633 nm": 55, "650 nm": 55}, "permittivity_at_633_nm": {"ε1": 1.3, "ε2": 23}, "interband_ε2": {"0.5 eV": 38, "0.75 eV": 40, "1 eV": 33, "1.25 eV": 27, "1.5 eV": 22, "2 eV": 23, "3 eV": 14, "5 eV": 5.5}, "colour_CIELAB": {"L*": 79, "a*": 1, "b*": -1, "C*": 2}, "sunlight_absorbed_by_an_opaque_piece_percent": 43, "daylight_through_a_10_nm_film_percent": 22, "width_of_hyperbolic_range_eV": 0.0, "absorption_of_a_small_sphere_in_water_um2_per_um3": {"400 to 700 nm": 15, "700 to 1350 nm": 5.4}, "mean_interband_ε2_from_800_to_2500_nm": 32}, "structure": {"cell": {"a": 10.998, "b": 4.898, "c": 7.669, "beta": 132.47}, "sites": [["Ca", "2a", 0, 0, 0], ["Ca", "2a", 0.0994, 0, 0.5949], ["Pd", "2a", 0.3632, 0, 0.552], ["Sn", "2a", 0.3778, 0, 0.2063], ["Sn", "2a", 0.6782, 0, 0.9541], ["Sn", "2a", 0.7201, 0, 0.4059]], "relaxed_in": "r²SCAN", "starting_structure": "a calculated one from the Alexandria database"}, "ground_state": {"method": "r²SCAN", "program": "dft", "energy_above_hull_meV_per_atom": 54, "magnetic_order": "none"}, "notes_on_the_results": {"notes": ["The free electrons' plasma energy is 3.14 eV (3.7 along b, 3.0 at 57° from c and 2.6 at 14° from a). The plasmon is given for light polarised in the direction in which the crystal conducts best. That polarisation's ε₁ first rises through zero at 1.63 eV, but with an ε₂ of 18 that is too damped to count as a plasmon. The lowest zero that is sharp, or has little loss, is the plasmon at 12.69 eV.", "For light polarised in the direction in which the crystal conducts best, the ε₂ of the transitions between bands is already over 1 at 0.3 eV, the lowest energy that is looked at, so no onset is given. A clear window, in which it stays under 1 just above the plasmon, is looked for only where the plasmon lies under 5 eV.", "At 633 nm, by axis, ε is −1.8 + 24i at 13° from a, 2.3 + 19i along b and 3.4 + 27i at 56° from c. Depending on the polarisation, the reflectance runs from 51 to 58%, a contrast of 7 points.", "The absorption of a small sphere of it in water has no strong, clear peak between 0.5 and 5 eV, but rises to 95 μm² per μm³ by 5 eV. The sphere's plasmon needs ε₁ near −3.5 and a small ε₂.", "From 0.37 eV to 1.62 eV, ε₁ is negative for one polarisation and positive for another, and that is the widest of several such stretches. But to count as hyperbolic it has to be larger in size than ε₂ in both, and no such range is 0.05 eV wide. Within that stretch it comes nearest at 0.51 eV, where ε is −32 + 60i along b and 19 + 36i at 16° from a."]}, "run_times": {"this_property": ["r²SCAN single point with independent-particle optics (6 atoms, 384 k-points, 96-point k-mesh for the optics, 99 bands, k·p interpolation between the k-points): 97 s on 4 vCPUs (AMD EPYC)."]}}